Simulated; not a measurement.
{"formula": "C8H8Ag2N6O7S", "space_group": "Cc", "property": "Bader charges", "method": {"name": "r²SCAN+rVV10, with Bader's analysis of the density", "program": "our DFT code", "known_error": "In our tests on over 100 crystals, our DFT code's and VASP's mean charges of an element differed by 0.01 e in the median, and by about 0.3 e at most, in perchlorates, where our DFT code's match a calculation with all the electrons."}, "notes": ["Sites are numbered by element in the order of the structure's list, and are given only where an element's atoms differ by 0.05 e or more.", "A Bader charge is not an oxidation state: in a salt it's usually smaller, and in an alloy it also counts how the atoms share the space.", "Our own script averages the atoms' charges, and gives any maximum of the density on a bond between two like atoms of a non-metal or metalloid to those atoms.", "The remaining notes are on the crystal's structure and ground state.", "r²SCAN+rVV10 puts Cu's and Ag's filled d levels too high, so such a compound's gap is typically 0.6 to 1.1 eV too narrow, and can close."], "structure": {"cell": {"a": 8.488, "b": 22.544, "c": 7.637, "beta": 105.38}, "sites": [["Ag", "4a", 0, 0.0062, 0], ["Ag", "4a", 0.0455, 0.3281, 0.6696], ["C", "4a", 0.1945, 0.1048, 0.6722], ["C", "4a", 0.2502, 0.3059, 0.3722], ["C", "4a", 0.3051, 0.137, 0.805], ["C", "4a", 0.3102, 0.2352, 0.5929], ["C", "4a", 0.3001, 0.0188, 0.817], ["C", "4a", 0.3412, 0.2759, 0.2746], ["C", "4a", 0.4011, 0.2042, 0.495], ["C", "4a", 0.4062, 0.0515, 0.952], ["O", "4a", 0.0527, 0.1731, 0.2805], ["O", "4a", 0.0926, 0.4322, 0.1321], ["O", "4a", 0.1433, 0.1129, 0.1071], ["O", "4a", 0.1807, 0.5012, 0.3341], ["O", "4a", 0.254, 0.3634, 0.92], ["O", "4a", 0.3529, 0.4419, 0.2573], ["O", "4a", 0.4492, 0.4155, 0.7259], ["N", "4a", 0.0498, 0.1245, 0.204], ["N", "4a", 0.1949, 0.0456, 0.6775], ["N", "4a", 0.2069, 0.4589, 0.2411], ["N", "4a", 0.2335, 0.2855, 0.5301], ["N", "4a", 0.4148, 0.2246, 0.3364], ["N", "4a", 0.4105, 0.1105, 0.9445], ["H", "4a", -0.011, 0.47, 0.5668], ["H", "4a", 0.1052, 0.1266, 0.5631], ["H", "4a", 0.1887, 0.3471, 0.3222], ["H", "4a", 0.212, 0.3934, 0.9873], ["H", "4a", 0.3255, 0.3842, 0.8582], ["H", "4a", 0.3006, 0.0293, 0.319], ["H", "4a", 0.3538, 0.2932, 0.1466], ["H", "4a", 0.463, 0.1629, 0.5442], ["S", "4a", 0.3005, 0.2152, 0.8129]], "relaxed_in": "r²SCAN+rVV10", "starting_structure": "a measured one from the Crystallography Open Database"}, "values": {"mean_charges_e": {"Ag": 0.68, "C": 0.55, "O": -0.66, "N": -0.56, "H": 0.25, "S": 0.24}, "charges_of_unlike_sites_e": {"C1": 0.59, "C2": 0.56, "C3": 0.44, "C4": 0.47, "C5": 0.55, "C6": 0.55, "C7": 0.62, "C8": 0.59, "O1": -0.54, "O2": -0.57, "O3": -0.56, "O4": -0.54, "O5": -1.23, "O6": -0.58, "O7": -0.62, "N1": 0.87, "N2": -1.28, "N3": 0.87, "N4": -1.27, "N5": -1.27, "N6": -1.26, "H1": 0.15, "H2": 0.14, "H3": 0.11, "H4": 0.62, "H5": 0.63, "H6": 0.12, "H7": 0.14, "H8": 0.11}, "mean_basin_volumes_Å3": {"Ag": 20.6, "C": 9.2, "O": 15.7, "N": 10.6, "H": 4.7, "S": 23.7}}, "ground_state": {"method": "r²SCAN+rVV10", "program": "our DFT code", "energy_above_hull_meV_per_atom": 498, "magnetic_order": "none"}, "notes_on_the_results": {"notes": ["The remaining notes are on the crystal's structure and ground state.", "Its volume ends 5% smaller than in the measured structure from which it began. The calculation leaves out thermal and zero-point expansion."]}, "run_times": {"this_property": ["Our DFT code, r²SCAN+rVV10 single point with Bader charges (64 atoms, 60 k-points): 59 s on 16 vCPUs (AMD EPYC)."]}}